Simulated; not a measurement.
{"formula": "SrCu2O2", "space_group": "I4_1/amd", "property": "barrier to an ion's migration", "of": {"ion": "Cu", "charge": 1, "mechanism": "interstitial", "path": "the easiest"}, "method": {"name": "HSE06 in a supercell, on paths from nudged elastic bands in the learned potential PET-MAD", "program": "The DFT code, with UPET 0.3.1 and ASE 3.30 for the paths", "known_error": "In our tests on 21 barriers of charged defects in insulators, nearly all of them vacancies, HSE06 missed the measured one by 0.16 eV on average and was too low in 17, where r²SCAN missed by 0.13 eV."}, "notes": ["The barrier is the least energy, above the lowest form of one isolated interstitial, at which the hops that were found join into an endless path. The energy to make the interstitial, its binding to other defects, and zero-point motion are left out.", "The supercell has 80 atoms and repeats every 10.9 Å, with the crystal's lattice held. The interstitial is made by adding Cu⁺, against a uniform background charge, so no polaron goes with it. The lattice is r²SCAN's, and HSE06's own could give another barrier. The potential has no notion of charge, so its own energies may be those of another charge.", "The potential's own figures, the hops' lengths and the size corrections come from structures that the learned potential PET-MAD relaxed and DFT didn't. The potential was trained on r²SCAN, and has no notion of charge.", "Each energy has its own size correction, for the strain between the defect and its periodic copies, which the potential finds in a cell of 320 atoms.", "HSE06 samples the supercell's whole zone with one special k-point.", "Fixed settings of the search for hops, unless a run says otherwise: BFGS relaxes the defect's forms to 0.015 eV/Å or for 150 steps, whichever comes first. Each hop is first relaxed halfway along, in up to 5 of the roomiest ways past the atoms in between. Only hops that may bear on a barrier, and a few more, get a band, by one of those ways. Another way gets one only if its middle lies below that band's top, so a lower way can be missed. A band starts with 5 to 9 images between its ends, and has springs of 1 eV/Å² and the improved tangent. FIRE moves it to 0.3 eV/Å or for 25 steps, and then, with its top image climbing and looser limits for the others, to 0.04 eV/Å or for 80 steps. A band that passes a resting place is split there. A top image that hasn't settled is then moved on its own, by BFGS. A hop is given up if its ends relax to other places, if over 0.12 eV/Å is left on its top image, or if an atom jumps over 2.2 Å between images. In a larger cell BFGS relaxes each form and saddle to 0.01 eV/Å or for 110 steps, with a saddle kept from moving along its band. Any band still running 120 minutes into the search is stopped, and so is any relaxation at 180 minutes.", "Fixed settings of DFT's correction of a hop: it takes up to 10 quasi-Newton steps, which start from the potential's force constants and move no atom over 0.2 Å. They end once the next is predicted to change the energy by under 0.02 eV, or 0.06 after the last that is allowed, and that change is added. A saddle whose first forces reach 0.15 eV/Å (rms) is also tested by a step off it, if any step is left. HSE06 takes its own such steps after the semilocal functional's, from that one's geometry and force constants wherever it has settled the cell.", "The remaining notes are on the crystal's structure and ground state.", "r²SCAN binds monovalent Cu in oxides too weakly against divalent Cu and the metal, by about 0.1 eV for each Cu atom in our test against measurement. So it makes Cu₂O unstable against CuO and Cu, though the real one is stable.", "r²SCAN puts Cu's and Ag's filled d levels too high, so such a compound's gap is typically 0.8 to 1.5 eV too narrow, and can close."], "values": {"barrier_eV": 0.04, "path_crosses_the_crystal": "in all three directions", "hops_calculated_in_DFT": [{"between": "two like forms of the interstitial", "atoms_move_by_Å": [1.32, 1.15, 1.15], "saddle_above_the_lowest_form_eV": 0.04}], "neighbours_of_the_ion_that_moves_farthest": {"at_the_limiting_saddle": "2 O at 2.06 Å, 2 more O at 2.76 Å and 3 Sr at 3.05 to 3.30 Å", "nearest_other_atom_there": "Cu at 2.30 Å", "nearest_O_there_had_they_not_moved": "2.19 Å"}, "size_correction_in_the_barrier_eV": 0.0, "by_the_learned_potential_alone": {"barrier_eV": 0.13, "energies_along_the_limiting_hop_without_size_correction_eV": [0.0, 0.04, 0.11, 0.13, 0.11, 0.04, 0.0], "limiting_hop_bows_by_Å": 0.1}}, "structure": {"origin_choice": 2, "cell": {"a": 5.459, "c": 9.795}, "sites": [["Sr", "4a", 0, 0.75, 0.125], ["Cu", "8d", 0, 0, 0.5], ["O", "8e", 0, 0.25, 0.1251]], "relaxed_in": "r²SCAN", "starting_structure": "a calculated one from the Materials Project"}, "ground_state": {"method": "r²SCAN", "program": "dft", "energy_above_hull_meV_per_atom": 29, "magnetic_order": "none"}, "notes_on_the_results": {"notes": ["As the potential relaxes it, without DFT, the interstitial is a pair of Cu atoms 2.30 Å apart, in place of one on a site of Cu.", "For comparison, r²SCAN by the DFT code puts the limiting saddle 0.08 eV above the same form of the interstitial, with the same correction for the cell's size, where HSE06 has 0.04.", "On the interstitial as r²SCAN had relaxed it, HSE06 found forces of 0.08 eV/Å (rms), and took 1 step, which moved atoms by up to 0.05 Å. On the saddle as r²SCAN had relaxed it, HSE06 found forces of 0.08 eV/Å (rms), and took 1 step, which moved atoms by up to 0.08 Å.", "In the supercell the potential has 0.13 eV for the saddle that limits its own easiest path, and on the same structures, with no atom moved, a second potential, PET-OMat, has 0.12 eV.", "The search follows a limited number of forms and hops, and can miss a lower path. Of 2 candidate hops, all were followed to a saddle, and 1 of those proved to be several hops in a row."]}, "run_times": {"this_property": ["HSE06 single point, 5 runs: from 9 s (10 atoms, 32 k-points) to 2.8 min (81 atoms, 1 k-point, charged cell) on 16 vCPUs (AMD EPYC), summing to 6.9 min.", "r²SCAN single point, 5 runs: from 5 s (10 atoms, 32 k-points) to 39 s (81 atoms, 1 k-point, charged cell) on 4 vCPUs (AMD EPYC), summing to 2.5 min.", "The learned potential PET-MAD, relaxations and nudged elastic bands for an interstitial's hops, then single points of the smaller cell in PET-OMat (81 atoms, at least 2 paths, minima and saddles relaxed again with 321 atoms): 2.9 min on 16 vCPUs (AMD EPYC).", "The learned potential PET-MAD, finite-difference Hessian to precondition DFT's steps, 2 runs (81 atoms): 80 to 81 s each on 4 vCPUs (AMD EPYC).", "Together these used 3.0 vCPU-hours."]}}